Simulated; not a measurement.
{"formula": "CeHf7O16", "space_group": "P1", "property": "a calculation that gave no result", "of": {"calculation": "band gap's change with temperature"}, "method": {"name": "the non-adiabatic theory of Allen, Heine and Cardona, with r²SCAN's electrons and harmonic phonons from displaced atoms in a supercell", "program": "VASP 6.6.1, and our DFT code for the ground state and the response to a field"}, "notes": ["The remaining notes are on the crystal's structure and ground state.", "The gap in r²SCAN is typically 20 to 30% too narrow, by our tests.", "With spin–orbit coupling a gap in r²SCAN is usually too narrow, so it needn't be nearer the real one than the gap without."], "caution": "The crystal's structure or ground state is in some doubt; see the notes after the results.", "structure": {"cell": {"a": 7.175, "b": 7.263, "c": 7.323, "alpha": 60.39, "beta": 60.82, "gamma": 89.68}, "sites": [["Ce", "1a", 0.0023, 0.0022, -0.0019], ["Hf", "1a", 0.0262, 0.5426, 0.9484], ["Hf", "1a", 0.0468, 0.026, 0.4463], ["Hf", "1a", 0.4942, 0.0048, 0.5104], ["Hf", "1a", 0.5095, 0.4938, 0.0093], ["Hf", "1a", 0.522, 0.0413, 0.9453], ["Hf", "1a", 0.5367, 0.5188, 0.4494], ["Hf", "1a", 0.9918, 0.5157, 0.5098], ["O", "1a", 0.0025, 0.3403, 0.8346], ["O", "1a", 0.1247, 0.8931, 0.7357], ["O", "1a", 0.1734, 0.8742, 0.2228], ["O", "1a", 0.1776, 0.3576, 0.1166], ["O", "1a", 0.3072, 0.4824, 0.3537], ["O", "1a", 0.3712, 0.6757, 0.6178], ["O", "1a", 0.4018, 0.1703, 0.697], ["O", "1a", 0.4065, 0.116, 0.2439], ["O", "1a", 0.4896, 0.8112, 0.8515], ["O", "1a", 0.6162, 0.3974, 0.7494], ["O", "1a", 0.6561, 0.8439, 0.1289], ["O", "1a", 0.6726, 0.3887, 0.2016], ["O", "1a", 0.8153, 0.0088, 0.3499], ["O", "1a", 0.8731, 0.1701, 0.6353], ["O", "1a", 0.8761, 0.6771, 0.7083], ["O", "1a", 0.8963, 0.6036, 0.2544]], "relaxed_in": "r²SCAN", "starting_structure": "an ordered model of a disordered alloy, made by putting other elements into a structure from the Materials Project or the Crystallography Open Database and relaxing it with the learned potential PET-OMat"}, "ground_state": {"method": "r²SCAN", "program": "our DFT code", "energy_above_hull_meV_per_atom": 44, "magnetic_order": "none"}, "notes_on_the_results": {"notes": ["In VASP's runs for the vibrations, its electrons didn't reach self-consistency within our tolerance and number of steps.", "The remaining notes are on the crystal's structure and ground state.", "The ground state's band edges weren't searched for again with spin–orbit coupling, so its gap with that may be too wide."]}, "run_times": {"this_calculation": ["Our DFT code, r²SCAN single point, 5 runs (24 atoms): from 21 s (60 k-points) to 60 s (150 k-points) on 16 vCPUs (AMD EPYC), summing to 3.8 min.", "Our DFT code, r²SCAN DFPT permittivity and Born charges with their ground state (24 atoms, 60 k-points, 96-point k-mesh for the field's response in a reduced basis): 8.1 min on 16 vCPUs (AMD EPYC).", "The learned potential PET-OMat, relaxation, and quasi-harmonic phonons in supercells (24-atom unit cell): 5.7 min on 16 vCPUs (AMD EPYC).", "Our DFT code, r²SCAN single point with band energies, 4 runs (24 atoms, 36 k-points, bands at 37 k-points): 29 to 34 s each on 16 vCPUs (AMD EPYC), summing to 2.1 min."]}}